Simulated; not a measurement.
{"material": "amorphous Al₄₁Si₂₆Ca₂₄B₉ oxide", "family": "silicate glasses and oxynitrides", "design": {"base": "Al", "second": "B", "second_percent": 9, "third": "Si", "third_percent": 26, "fourth": "Ca", "fourth_percent": 24, "nitrogen": 0}, "nominal_atomic_percent": {"Al": 16.33, "B": 3.59, "Ca": 9.56, "O": 60.16, "Si": 10.36}, "method": "The learned potential PET-MAD-S 1.6 cooled 6 melts of about 100 atoms (starting temperature 3900 to 4400 K) at 110 to 120 K/ps, with its pressure corrected to DFT's, to 45% of their starting temperature, and then to 300 K in a few ps. r²SCAN+rVV10 then relaxed each glass's atoms and volume at 0 K. Springs kept the hot anions from pairing. So fast a quench leaves more disorder than a real glass has, and the composition may really crystallise or unmix. VASP then calculated the cells in r²SCAN+rVV10 at one k-point, without spin. A cell counts as relaxed if no force is over 0.15 eV/Å. A learned potential proposes how the ions follow a strain or a field, and directions in which it slides are pinned. That can leave one cell's modulus a fifth too high. The moduli are Voigt's averages, an upper bound. Neighbours are counted within 1.32 times the cation's usual distance to its three nearest anions, and their means are over the cations. The mean bond length averages each kind of bond's median. The formation energy is from the elements' crystals and molecules, whose runs had their own cutoff and k-meshes, with no correction. The electrons' responses are plain r²SCAN's. The spectrum is of independent electrons on a finer mesh, with the empty bands raised by HSE06's shift. Tauc's line is fitted where α is 30,000 to 200,000 per cm, and no gap is given where it ends well below the cells' lowest transitions. The index is at 633 nm, from ε∞ in a finite field, with that spectrum's dispersion.", "check_against_measurements": {"summary": "Against measurements on dense films and bulk glasses of oxides and oxynitrides, this method's mean error, and its root-mean-square error in a change, were: density 1% low and 5% (45 cases); Young's modulus 18% low and 21% (29 cases); index 1% high and 3% (34 cases); dielectric constant κ 3% low and 37% (76 cases); Tauc gap 13% low and 23% (31 cases, and 1 with no value). Over amorphous materials of all sorts, they were 1% high and 2% for 50 bond lengths, and 1% high and 13% for 53 coordination numbers. No formation energy or thermal conductivity was compared.", "properties": {"density": {"bar": "met", "least_change_taken_as_resolved": "12%"}, "Young's modulus": {"bar": "missed, with an error in a change of 21% (23% among films), against a bar of 11% and 64% for predicting no change", "least_change_taken_as_resolved": "26%"}, "refractive index": {"bar": "missed, with an error in a change of 4.1% among films, against a bar of 3.5% and 19% for predicting no change", "least_change_taken_as_resolved": "7%"}, "dielectric constant κ": {"bar": "missed, with an error in a change of 37% (45% among films), against a bar of 15% and 90% for predicting no change", "least_change_taken_as_resolved": "57%"}, "Tauc gap": {"bar": "missed, with an error in a change of 23%, against a bar of 9% and 39% for predicting no change", "least_change_taken_as_resolved": "26%"}, "mean bond length": {"bar": "missed, with an error in a change of 2.7% among films, against a bar of 2% and 22% for predicting no change", "least_change_taken_as_resolved": "4%"}, "mean coordination number": {"bar": "missed, with an error in a change of 13% (15% among films), against a bar of 10% and 69% for predicting no change", "least_change_taken_as_resolved": "17%"}}}, "density_g_per_cm3": {"mean": 2.728, "standard_error": 0.02, "cells": 6}, "youngs_modulus_gpa": {"mean": 78.633, "standard_error": 4.816, "cells": 6}, "refractive_index": {"mean": 1.606, "standard_error": 0.004, "cells": 4}, "static_dielectric_constant": {"mean": 7.638, "standard_error": 0.324, "cells": 4}, "tauc_gap_ev": {"mean": 6.268, "standard_error": 0.096, "cells": 4}, "mean_coordination": {"mean": 4.552, "standard_error": 0.048, "cells": 6}, "mean_bond_length_angstrom": {"mean": 1.931, "standard_error": 0.006, "cells": 6}, "formation_energy_ev_per_atom": {"mean": -3.147, "standard_error": 0.003, "cells": 6}, "reuss_lower_bound_on_youngs_modulus_gpa": 63.128, "neighbours": {"Al": {"O": {"number": 4.184, "median_distance_angstrom": 1.77}}, "B": {"O": {"number": 3.045, "median_distance_angstrom": 1.379}}, "Ca": {"O": {"number": 6.333, "median_distance_angstrom": 2.425}}, "O": {"Al": {"number": 1.136, "median_distance_angstrom": 1.77}, "B": {"number": 0.186, "median_distance_angstrom": 1.379}, "Ca": {"number": 1.0, "median_distance_angstrom": 2.425}, "Si": {"number": 0.693, "median_distance_angstrom": 1.629}}, "Si": {"O": {"number": 4.032, "median_distance_angstrom": 1.629}}}, "spectrum": {"note": "Near and below the gap it includes the defect states that so fast a quench leaves.", "photon_energy_ev": [5.3, 5.8, 6.3, 6.8, 7.3, 7.8, 8.3, 8.8, 9.3], "epsilon_2": [0.001, 0.011, 0.037, 0.103, 0.246, 0.447, 0.82, 1.242, 1.687]}, "notes_on_the_results": {"remarks": ["HSE06's highest filled and lowest empty levels at Γ, which may be a defect's, lie 4.98, 5.09, 5.43, 5.66 eV apart in the cells. It puts the six levels on each side of the gap 1.19 eV further apart, on average, than r²SCAN does.", "Tauc's line is fitted to the cells' mean r²SCAN spectrum of independent electrons, raised by that much, where α is 30,000 to 200,000 cm⁻¹. α first reaches 10,000 cm⁻¹ at 6.50 eV and 100,000 cm⁻¹ at 7.90 eV.", "The cells' own indices are 1.601, 1.614, 1.599, 1.610, and those cells' mean density is 2.707 g/cm³."]}, "run_times": ["melt and quench on the learned potential PET-MAD-S 1.6 (with VASP's single points, to correct its pressure), 6 runs (98 to 103 atoms): 5,513 to 8,868 s each on 4 vCPUs (AMD EPYC).", "r²SCAN+rVV10 relaxation in VASP, 6 runs (98 to 103 atoms): 244 to 681 s each on 16 vCPUs (AMD EPYC, Intel Xeon).", "r²SCAN response to a field in VASP, 4 runs (98 to 103 atoms): 1,260 to 1,904 s each on 16 vCPUs (AMD EPYC).", "r²SCAN+rVV10 force constants in VASP, 4 runs (98 to 103 atoms): 522 to 1,172 s each on 16 vCPUs (AMD EPYC, Intel Xeon).", "r²SCAN+rVV10 elastic constants in VASP, 6 runs (98 to 103 atoms): 703 to 1,214 s each on 16 vCPUs (AMD EPYC, Intel Xeon).", "HSE06 levels in VASP, 4 runs (98 to 103 atoms): 114 to 200 s each on 16 vCPUs (AMD EPYC).", "r²SCAN optical spectrum in VASP, 4 runs (98 to 103 atoms): 439 to 670 s each on 16 vCPUs (AMD EPYC)."]}